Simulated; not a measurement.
{"formula": "NaHgAuS2", "space_group": "Pccm", "property": "refractive index and optical absorption", "method": {"name": "r²SCAN+rVV10 by independent particles, moved to HSE06's gap, without excitons, local fields, phonons or spin–orbit coupling", "program": "dft", "known_error": "In our tests on 54 crystals with direct gaps over 1.2 eV, it missed the refractive index measured below the gap by 3% on average, while Abbe numbers were about a quarter too high, and absorption near the edge was often only half the measured."}, "notes": ["If p, d or f levels of Hg and Au form a band edge, spin–orbit coupling mixes them, which can shrink the spread between polarisations.", "The onsets share the error of HSE06's gap. In our tests on 150 semiconductors to which it gave 1 to 4 eV, HSE06 missed the measured gap by 0.3 eV on average, and was up to about 1 eV too narrow in ionic ones.", "Coordinates of k are in the reciprocal axes of the conventional cell.", "The remaining notes are on the crystal's structure and ground state.", "The gap in r²SCAN+rVV10 is typically 20 to 30% too narrow, by our tests."], "structure": {"cell": {"a": 5.167, "b": 6.275, "c": 7.188}, "sites": [["Na", "2e", 0, 0, 0.25], ["Hg", "2h", 0.5, 0.5, 0.25], ["Au", "2d", 0.5, 0, 0], ["S", "4q", 0.2321, 0.2944, 0]], "relaxed_in": "r²SCAN+rVV10", "starting_structure": "a calculated one from the Alexandria database"}, "values": {"refractive_index_at_long_wavelengths": 2.48, "electronic_permittivity": 6.17, "refractive_index_at_589_nm": 2.69, "refractive_index_at_589_nm_by_polarisation": {"along a": 2.54, "along b": 2.81, "along c": 2.71}, "birefringence_at_long_wavelengths": 0.207, "birefringence_at_589_nm": 0.273, "abbe_number": 8.2, "onset_of_direct_absorption_at_1_per_μm_eV": 2.84, "onset_above_band_gap_eV": 0.25, "onset_of_direct_absorption_at_10_per_μm_eV": 3.24, "direct_absorption_at_589_nm_per_μm": 0, "efficiency_of_an_ideal_solar_cell_0.5_μm_thick_by_direct_absorption_percent": 5.9}, "ground_state": {"method": "r²SCAN+rVV10", "program": "dft", "energy_above_hull_meV_per_atom": 51, "magnetic_order": "none"}, "notes_on_the_results": {"notes": ["Every transition is moved up by 0.67 eV, which makes the least direct gap 2.81 eV, as in HSE06. The band gap in HSE06 is 2.58 eV, and without phonons nothing is absorbed between the two.", "The transition across r²SCAN+rVV10's least direct gap, at a point near k = (0.5, 0.5, 0.42), is allowed: its Kane energy 2|p|²/m is 1.03 eV, as a mean over polarisations (0.00 along a, 3.1 along b and 0.00 along c).", "Some polarisation reaches 1 per μm at 2.81 eV, and at 3.16 eV all of them do, a spread of 0.35 eV. By axis, it is first reached at 2.88 eV along a, 2.81 eV along b and 3.16 eV along c.", "Up to 10 eV, the mean ε₂, smoothed by 0.1 eV, has peaks of 8.2 at 3.8 eV and 9.5 at 5.8 eV.", "Sunlight (AM1.5G) offers 5.2 mA/cm² above the band gap of 2.58 eV, of which a film 500 nm thick on a mirror, with no reflection at its front, absorbs 2.8 by direct transitions. With only the radiative loss of a perfect absorber with that gap, a film's efficiency would be 5.9%.", "Spin–orbit coupling, which is left out, narrows the band gap by 0.06 eV, but hardly changes the least direct one."]}, "run_times": {"this_property": ["HSE06 single point with band energies (10 atoms, 54 k-points, bands at 7 k-points): 22 s on 16 vCPUs (Intel Xeon).", "r²SCAN+rVV10 single point with independent-particle optics (10 atoms, 72 k-points, 36-point k-mesh for the optics, 104 bands, k·p interpolation between the k-points): 55 s on 4 vCPUs (Intel Xeon).", "r²SCAN+rVV10 single point with independent-particle optics (10 atoms, 72 k-points, 1 k-point for the optics, 18 empty bands): 29 s on 4 vCPUs (Intel Xeon).", "Together these used 11 vCPU-minutes."]}}